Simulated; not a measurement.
{"formula": "AgGa6Al", "space_group": "P-1", "property": "relaxed structure and formation energy", "method": {"name": "r²SCAN", "program": "dft", "known_error": "On alloys and other crystals with few anions or none in our tests, it missed measured formation enthalpies by 0.05 eV per atom and volumes by 1.5% on average. Its competing phases and elements may have used any of our builds. Put on one zero, their energies agreed within 0.13 meV per atom in nine of ten, but about one magnetic run in fifty ended in another state."}, "notes": ["The hull is built from a list of measured and predicted phases of these elements, in the same method. Most of those were relaxed by a learned potential and then loosely by DFT, which in a few left the potential's cell as it was.", "In our tests the cohesive energies of 22 transition metals missed by 0.4 eV per atom on average, and a compound carries its elements' errors in proportion.", "The states at the Fermi level are averaged over about 0.1 eV.", "A label such as Ga1 counts that element's sites, in the structure's order.", "The formation energy is relative to fcc Ag, α-Ga and fcc Al.", "Our list of phases has no other structure of this formula, so none was compared."], "structure": {"cell": {"a": 4.478, "b": 5.963, "c": 6.728, "alpha": 99.8, "beta": 109.4, "gamma": 111.12}, "sites": [["Ag", "1a", 0, 0, 0], ["Ga", "2i", 0.1643, 0.4395, 0.8873], ["Ga", "2i", 0.3539, 0.2301, 0.4687], ["Ga", "2i", 0.3955, 0.0215, 0.7752], ["Al", "1g", 0, 0.5, 0.5]], "relaxed_in": "r²SCAN", "before_relaxation": {"source": "a calculated one from the Alexandria database", "space_group": "P-1", "cell": {"a": 4.788, "b": 5.882, "c": 6.711, "alpha": 100.04, "beta": 110.24, "gamma": 111.55}, "sites": [["Ag", "1a", 0, 0, 0], ["Ga", "2i", 0.1701, 0.4425, 0.8922], ["Ga", "2i", 0.357, 0.2352, 0.4681], ["Ga", "2i", 0.4013, 0.021, 0.7801], ["Al", "1g", 0, 0.5, 0.5]]}}, "values": {"formation_energy_eV_per_atom": 0.1, "energy_above_hull_meV_per_atom": 110, "cohesive_energy_eV_per_atom": 2.84, "band_gap_eV": 0.0, "states_at_fermi_level_per_eV_per_atom": 0.32, "unenhanced_sommerfeld_coefficient_mJ_per_K2_per_mol_of_atoms": 0.75, "density_g_per_cm3": 6.16, "volume_Å3_per_atom": 18.66, "magnetic_order": "none", "dimensions_of_bonding": 3, "is_polar": false, "nearest_neighbours_Å": {"Ga–Ga": 2.57, "Ga–Al": 2.59, "Ag–Ga": 2.67}, "neighbours": {"Ag": "8 Ga at 2.67 to 2.82 Å", "Ga1": "1 Al at 2.59 Å, 5 Ga (2 at 2.62 to 2.63 and 3 at 3.06 to 3.18 Å) and 1 Ag at 2.76 Å", "Ga2": "4 Ga at 2.57 to 2.90 Å, 2 Al at 2.66 and 2.67 Å and 1 Ag at 2.82 Å", "Ga3": "7 Ga at 2.57 to 3.18 Å, 2 Ag at 2.67 and 2.69 Å and 1 Al at 2.85 Å", "Al": "8 Ga at 2.59 to 2.85 Å"}, "lowest_mixture_of_other_formulas": [{"formula": "Ga", "share_of_atoms": 0.75}, {"formula": "AgAl", "space_group": "Pmmn", "share_of_atoms": 0.25, "formation_energy_eV_per_atom": -0.043, "structure_is_from": "Alexandria"}], "energy_above_that_mixture_meV_per_atom": 110}, "notes_on_the_results": {"notes": ["DFT reaches this structure both by itself and after a learned potential has taken the relaxation's first steps. No distortion of lower symmetry was looked for, except any that an order of spins or orbitals brings, so the crystal may be unstable against one.", "No moments survive from a start with parallel spins."]}, "run_times": {"relaxation_and_ground_state": ["The learned potential PET-MAD, first guess at the structure, which DFT may not use (8 atoms): 16 s on 4 vCPUs (AMD EPYC).", "r²SCAN single point, 3 runs (8 atoms): from 15 s to 21 s (both of those: 72 k-points, spin-polarised) on 4 vCPUs (AMD EPYC), summing to 51 s.", "r²SCAN single point (8 atoms, 240 k-points, spin-polarised, light settings): 11 s on 16 vCPUs (AMD EPYC).", "r²SCAN relaxation, 5 runs (8 atoms): from 7 s (100 k-points, 2 steps) to 43 s (616 k-points, 9 steps) on 16 vCPUs (AMD EPYC), summing to 97 s.", "r²SCAN single point with band energies (8 atoms, 336 k-points, bands at 874 k-points): 17 s on 16 vCPUs (AMD EPYC).", "Together these used 38 vCPU-minutes."]}}